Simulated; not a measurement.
{"formula": "CsSmP4O12", "space_group": "P2_1/c", "property": "band gap under pressure", "method": {"name": "r²SCAN, from cells of slightly less and more volume with the shape and atoms relaxed, at 0 K", "program": "our DFT code", "known_error": "In our tests of r²SCAN on nine mostly stiff crystals without moments, the gap's dE/d ln V was on average 1.0 eV from the measured one and its dE/dP 7 meV per GPa, though a soft crystal's error per GPa can be many times that; none of those tests used our PAW files with 4f in the core."}, "notes": ["With 4f held in the core, the band edges are those of the other electrons, and the real crystal may have a 4f level between them.", "The remaining notes are on the crystal's structure and ground state.", "Sm is calculated as trivalent, with its 4f electrons held in the core, so their moment and levels are left out. Its PAW file is pslibrary's, regenerated with an added f projector that was set by agreement with VASP.", "Sm's empty 4f level may really lie below the conduction band, and narrow the gap.", "The gap in r²SCAN is usually too narrow, unless a real 4f level lies inside it."], "structure": {"cell": {"a": 10.403, "b": 8.998, "c": 12.971, "beta": 123.85}, "sites": [["Cs", "4e", 0.2232, 0.0639, 0.0407], ["Sm", "4e", 0.3168, 0.7266, 0.8187], ["P", "4e", 0.0313, 0.0283, 0.2858], ["P", "4e", 0.1993, 0.6058, 0.0263], ["P", "4e", 0.3265, 0.1743, 0.3665], ["P", "4e", 0.3867, 0.0933, 0.7419], ["O", "4e", 0.0431, 0.5423, 0.905], ["O", "4e", 0.0768, 0.5824, 0.7258], ["O", "4e", 0.1244, 0.5966, 0.2939], ["O", "4e", 0.1598, 0.1579, 0.3469], ["O", "4e", 0.1616, 0.7081, 0.0961], ["O", "4e", 0.2669, 0.0491, 0.5997], ["O", "4e", 0.2788, 0.2068, 0.7575], ["O", "4e", 0.2991, 0.6627, 0.9863], ["O", "4e", 0.3712, 0.0337, 0.3342], ["O", "4e", 0.4232, 0.5381, 0.3234], ["O", "4e", 0.4296, 0.2453, 0.4898], ["O", "4e", 0.4832, 0.6784, 0.7462]], "relaxed_in": "r²SCAN", "starting_structure": "a calculated one from the Materials Project"}, "values": {"gap_slope_with_pressure_meV_per_GPa": 79.6, "gap_slope_with_log_volume_eV": -4.65, "least_direct_gap_slope_with_log_volume_eV": -4.73, "hydrostatic_bulk_modulus_GPa": 58.5}, "ground_state": {"method": "r²SCAN", "program": "our DFT code", "energy_above_hull_meV_per_atom": 0, "band_gap_eV": 6.45, "magnetic_order_without_4f_moments": "none"}, "notes_on_the_results": {"notes": ["With 2% less and more volume (steps of 0.02 in ln V), and the shape and atoms relaxed, the pressure changes by +1.23 and −1.11 GPa, which is a bulk modulus of 58.5 GPa. Each 1% of volume changes a by 0.44%, b by 0.31% and c by 0.18%, and the angles too.", "The r²SCAN gap changes by +94 meV when squeezed and by −92 meV when stretched, so dE/d ln V is −4.65 eV and dE/dP is 79.6 meV per GPa.", "The least direct gap changes by +95 meV when squeezed and by −95 meV when stretched, so its dE/d ln V is −4.73 eV and its dE/dP is 81.0 meV per GPa."]}, "run_times": {"this_property": ["Our DFT code, r²SCAN relaxation in a fixed cell, 7 runs (72 atoms, 48 k-points): from 81 s (4 steps) to 5.2 min (8 steps) on 16 vCPUs (Intel Xeon), summing to 21 min.", "Our DFT code, r²SCAN single point with band energies, 3 runs (72 atoms, 12 k-points, bands at 36 k-points): 47 to 74 s each on 16 vCPUs (Intel Xeon), summing to 2.8 min.", "Together these used 6.2 vCPU-hours."]}}